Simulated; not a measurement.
{"formula": "TlIF4", "space_group": "C2/c", "property": "Bader charges", "method": {"name": "r²SCAN, with Bader's analysis of the density", "program": "our DFT code", "known_error": "In our tests on over 100 crystals, our DFT code's and VASP's mean charges of an element differed by 0.01 e in the median, and by about 0.3 e at most, in perchlorates, where our DFT code's match a calculation with all the electrons."}, "notes": ["A Bader charge is not an oxidation state: in a salt it's usually smaller, and in an alloy it also counts how the atoms share the space.", "Our own script averages the atoms' charges, and gives any maximum of the density on a bond between two like atoms of a non-metal or metalloid to those atoms.", "The values leave out spin–orbit coupling.", "The remaining notes are on the crystal's structure and ground state.", "The gap of a halide in r²SCAN is typically 25 to 35% too narrow, by our tests."], "caution": "The crystal's structure or ground state is in some doubt; see the notes after the results.", "values": {"mean_charges_e": {"Tl": 0.93, "I": 1.89, "F": -0.71}, "mean_basin_volumes_Å3": {"Tl": 29.8, "I": 26.9, "F": 17.2}}, "structure": {"cell": {"a": 13.175, "b": 4.484, "c": 9.19, "beta": 103.6}, "sites": [["Tl", "4e", 0, 0.0911, 0.25], ["I", "4c", 0.25, 0.25, 0], ["F", "8f", 0.131, 0.0203, 0.0557], ["F", "8f", 0.1404, 0.4523, 0.8353]], "relaxed_in": "r²SCAN", "starting_structure": "a calculated one from the Alexandria database"}, "ground_state": {"method": "r²SCAN", "program": "our DFT code", "energy_above_hull_meV_per_atom": 66, "magnetic_order": "none"}, "notes_on_the_results": {"notes": ["The basins leave out 5% of the cell, where the density is under 0.001 electrons per bohr³.", "The remaining notes are on the crystal's structure and ground state.", "The crystal's relaxation moved far from the starting structure."]}, "run_times": {"this_property": ["Our DFT code, r²SCAN single point with Bader charges (12 atoms, 162 k-points): 34 s on 4 vCPUs (Intel Xeon)."]}}